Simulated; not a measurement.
{"material": "amorphous SiO₂/largely crystalline HfO₂ with an oxide layer of 75% Y and 25% Li", "family": "dipole layers between amorphous silica and largely crystalline hafnia", "design": {"dopant": "Li", "codopant": "Y", "share": 75}, "added_cations_1e14_per_cm2": {"Li": 1.81, "Y": 5.44}, "method": "Learned potentials made this structure. NEP89 quenched the two films, and PET-MAD relaxed them, and then, with every mass set to 25 u, melted the middle of the stack at 5000 K, held it at 3200 K for 4.5 ps, cooled it to 1400 K in 9 ps and then to 100 K, and relaxed it. r²SCAN at 500 eV (PAW, Γ point, dipole correction) then relaxed it for up to 12 steps, towards 0.12 eV/Å. Atoms tagged 0 stayed where the potentials put them, and those tagged 2 moved as one body. The undoped stacks' and crystalline oxides' values were calculated beforehand in the DFT code, with the same PAW files. A threshold shift is the vacuum step of a blank, which is the same stack with a layer of HfO₂, less this stack's.", "check_against_measurements": "This method missed its check: for six elements, differences between mean shifts were 0.32 V off, where 0.25 was allowed and predicting no change gives 0.44. That supports a large change's direction, and not its size. The other quantities are unchecked. No measured shift was compared for Li. Measured with Y alone, in other stacks: −0.14 V for 0.1 nm of its oxide, and −0.22 V for 0.7 nm (Zheng et al., IEEE Transactions on Electron Devices, 2022).", "limits": "There is no silicon channel, gate metal or fixed charge, and the layer was put at the interface by hand. The potentials have no explicit long-range electrostatics. PET-MAD's energies favour large dipoles more than r²SCAN's do, so it probably exaggerates differences between layers. The slab's free faces can set its gap. The melt's height is fixed by an assumed volume for each oxide, which the added thickness mostly repeats.", "note": "This is one small glass. Its step scatters from glass to glass by 0.6 to 1.2 V, depending on the layer, so only the mean of many is a prediction. A state's shares are as the DFT code divides it among the atoms, and another division would give other shares.", "zero_of_the_shifts": "The blank only adds HfO₂ to HfO₂, which should shift nothing, yet its vacuum step lies 0.26 ± 0.05 V from that of the stack with no layer, for an unknown cause. So the zero of these shifts is unsure by about that much, and those from the blank were mostly more negative than the measured ones.", "threshold_shift_of_all_cells_V": {"mean": -0.529, "standard_error": 0.073, "cells": 128, "mean_from_the_stack_with_no_layer": -0.265}, "r2SCAN": {"vacuum_step_hafnia_less_silica_eV": -1.003, "slab_gap_eV": 4.362, "highest_filled_state_shares": {"O": 0.95, "Si": 0.03, "Hf": 0.0, "Y": 0.01, "Li": 0.0}, "lowest_empty_state_shares": {"O": 0.51, "Si": 0.02, "Hf": 0.22, "Y": 0.24, "Li": 0.01}, "threshold_shift_V": 0.207, "largest_force_left_eV_per_angstrom": 0.082, "dopants": {"Li": {"effective_coordination_number": 3.11, "oxygen_bond_angstrom": 2.029, "share_of_its_oxygens_on_Si": 1.0, "share_of_its_oxygens_on_Hf": 0.12}, "Y": {"effective_coordination_number": 5.17, "oxygen_bond_angstrom": 2.246, "share_of_its_oxygens_on_Si": 0.52, "share_of_its_oxygens_on_Hf": 0.56}}, "Si_O_Si_bridges": 39, "oxygens_on_one_Si": 18, "O_O_bonds": 0}, "structure_from_the_learned_potentials": {"cell_angstrom": [10.5, 10.5, 29.0], "elements": "O Si O O Si O O O Si O O O Si Si O O Si O O Si Si Si O O O O O O O Si Si O O Si O Si Si O Si O O O O O O O Si O O Si O Si O Si O Si O O O Si O O O Si O O Si Si O O O O O O Hf O O Hf O Hf O Hf O O Hf O O O O O O Hf O O Hf Hf O O Hf O Hf O O O O O O Hf Hf Hf O Hf O Hf Hf O Hf O O O O Hf O O O Hf Hf O O Hf O O O Hf O O Hf O O O Hf O O O O Y Li O O Y Y O O Y Y O O O O Y O Li", "tags": "111010011110011110000000011011011100110100001000111110100110100100001011222122221211212122112121111122112111112221121122112212211222121112221221111111111111111111", "positions_angstrom": [[2.896, 8.306, 12.557], [8.833, 9.369, 16.676], [5.978, 6.179, 9.214], [5.727, 4.44, 7.447], [2.315, 7.912, 15.905], [9.86, 3.636, 6.047], [4.069, 10.345, 7.786], [7.672, 7.461, 10.515], [8.711, 1.283, 15.26], [6.815, 3.764, 9.745], [8.508, 4.669, 14.764], [3.89, 1.062, 5.443], [5.192, 7.603, 6.231], [7.138, 2.179, 9.815], [5.846, 0.8, 13.585], [3.29, 5.612, 9.052], [1.7, 5.855, 9.335], [2.062, 2.992, 5.796], [9.553, 6.292, 6.205], [6.739, 4.906, 8.604], [4.602, 10.347, 6.24], [10.162, 10.208, 6.673], [0.714, 2.523, 7.983], [4.682, 3.587, 5.359], [3.867, 2.398, 7.702], [8.812, 7.722, 16.638], [3.096, 6.444, 16.072], [0.279, 1.008, 5.876], [8.652, 1.934, 9.206], [8.384, 8.563, 9.545], [3.622, 2.554, 6.082], [1.652, 6.956, 10.54], [4.649, 2.335, 11.76], [7.815, 8.322, 11.93], [6.201, 0.14, 6.408], [4.479, 6.776, 9.075], [3.026, 7.179, 11.461], [0.346, 1.918, 10.492], [4.22, 1.172, 8.728], [3.213, 1.037, 9.969], [7.399, 4.626, 5.471], [4.439, 8.884, 5.533], [8.222, 4.952, 7.918], [5.248, 6.187, 5.436], [5.804, 1.4, 9.211], [1.017, 6.368, 7.912], [5.783, 4.693, 5.854], [9.318, 7.638, 8.541], [8.935, 1.878, 13.784], [0.834, 3.389, 11.121], [8.84, 7.701, 12.999], [3.232, 1.522, 11.517], [7.656, 9.836, 17.684], [8.778, 4.847, 6.371], [3.009, 0.455, 12.638], [7.301, 9.563, 6.91], [8.658, 9.953, 6.132], [0.997, 4.493, 9.942], [3.467, 5.782, 12.144], [10.303, 7.266, 7.296], [6.421, 8.738, 12.573], [10.142, 0.188, 8.227], [4.367, 7.405, 7.601], [6.047, 2.038, 12.631], [7.586, 9.566, 8.513], [0.325, 8.695, 6.642], [10.347, 1.604, 8.994], [0.586, 2.57, 6.368], [10.429, 3.844, 12.361], [6.732, 8.081, 6.508], [8.683, 9.519, 10.933], [4.152, 7.703, 10.342], [8.798, 9.473, 21.627], [5.299, 6.75, 21.826], [1.8, 8.225, 23.212], [5.311, 5.286, 17.838], [3.541, 1.829, 23.636], [0.046, 0.388, 22.106], [5.292, 4.221, 21.629], [0.046, 5.637, 22.112], [10.086, 1.962, 15.963], [5.301, 8.224, 23.216], [3.647, 5.43, 19.94], [10.074, 9.954, 17.528], [7.047, 0.386, 22.113], [8.739, 5.055, 18.012], [7.045, 1.826, 23.641], [8.841, 1.9, 18.382], [0.049, 9.52, 23.579], [1.797, 6.75, 21.824], [7.254, 8.165, 19.709], [8.847, 3.769, 19.529], [1.795, 1.501, 21.82], [3.581, 2.861, 19.732], [8.793, 2.973, 23.217], [1.873, 4.03, 19.574], [1.968, 0.253, 18.022], [0.382, 5.133, 15.793], [5.339, 9.218, 19.5], [0.902, 7.853, 15.104], [1.793, 2.972, 23.213], [7.052, 9.52, 23.589], [5.299, 2.641, 17.714], [6.978, 5.328, 20.007], [3.548, 7.08, 23.636], [3.454, 8.145, 19.679], [6.974, 2.845, 19.619], [5.343, 4.048, 19.473], [0.28, 1.442, 17.913], [6.883, 1.341, 18.175], [0.045, 1.826, 23.637], [3.547, 5.637, 22.111], [8.798, 6.751, 21.825], [1.718, 9.273, 19.423], [3.618, 1.406, 18.353], [8.796, 1.503, 21.823], [2.334, 4.406, 16.102], [5.286, 7.868, 17.962], [3.551, 9.523, 23.587], [0.05, 7.078, 23.64], [0.284, 2.829, 19.424], [8.837, 9.471, 19.545], [5.304, 9.471, 21.631], [5.297, 1.499, 21.827], [2.089, 2.768, 17.473], [8.8, 8.224, 23.213], [7.046, 5.636, 22.114], [0.089, 5.278, 19.965], [10.41, 8.115, 19.428], [3.546, 0.387, 22.11], [7.036, 4.269, 23.59], [1.803, 9.472, 21.626], [5.164, 0.132, 18.046], [5.293, 2.974, 23.215], [7.032, 0.195, 19.975], [1.969, 5.315, 18.037], [3.679, 6.692, 18.235], [8.787, 4.223, 21.632], [7.05, 7.076, 23.641], [1.793, 4.221, 21.63], [10.161, 3.555, 14.359], [0.038, 4.268, 23.586], [3.542, 4.272, 23.587], [1.982, 8.016, 17.586], [2.306, 2.899, 11.664], [0.048, 6.401, 18.02], [8.775, 0.867, 12.005], [6.053, 3.438, 13.467], [3.259, 9.025, 15.249], [3.738, 4.018, 13.161], [9.528, 6.717, 14.704], [4.189, 4.086, 15.331], [0.08, 0.169, 19.957], [7.085, 6.614, 18.247], [4.561, 9.506, 13.45], [7.393, 1.822, 16.081], [1.76, 3.546, 14.385], [7.193, 1.822, 11.438], [8.739, 10.139, 15.255], [6.316, 3.736, 15.597], [3.546, 0.152, 19.998], [1.673, 9.065, 13.673]]}, "structure_after_r2SCAN": {"cell_angstrom": [10.5, 10.5, 29.0], "elements": "O Si O O Si O O O Si O O O Si Si O O Si O O Si Si Si O O O O O O O Si Si O O Si O Si Si O Si O O O O O O O Si O O Si O Si O Si O Si O O O Si O O O Si O O Si Si O O O O O O Hf O O Hf O Hf O Hf O O Hf O O O O O O Hf O O Hf Hf O O Hf O Hf O O O O O O Hf Hf Hf O Hf O Hf Hf O Hf O O O O Hf O O O Hf Hf O O Hf O O O Hf O O Hf O O O Hf O O O O Y Li O O Y Y O O Y Y O O O O Y O Li", "tags": "111010011110011110000000011011011100110100001000111110100110100100001011222122221211212122112121111122112111112221121122112212211222121112221221111111111111111111", "positions_angstrom": [[3.001, 8.468, 12.488], [9.404, 9.581, 16.426], [5.978, 6.168, 9.239], [5.727, 4.44, 7.447], [2.724, 8.16, 15.72], [9.86, 3.636, 6.047], [4.069, 10.345, 7.786], [7.703, 7.516, 10.523], [9.221, 1.439, 15.004], [6.827, 3.743, 9.724], [8.906, 4.836, 14.683], [3.89, 1.062, 5.443], [5.192, 7.603, 6.231], [7.165, 2.16, 9.739], [6.017, 0.929, 13.577], [3.305, 5.625, 9.063], [1.72, 5.909, 9.323], [2.062, 2.992, 5.796], [9.553, 6.292, 6.205], [6.739, 4.906, 8.604], [4.602, 10.347, 6.24], [10.162, 10.208, 6.673], [0.714, 2.523, 7.983], [4.682, 3.587, 5.359], [3.867, 2.398, 7.702], [9.326, 7.935, 16.451], [3.562, 6.729, 15.797], [0.279, 1.008, 5.876], [8.672, 1.948, 9.119], [8.418, 8.585, 9.522], [3.622, 2.554, 6.082], [1.677, 7.029, 10.514], [4.793, 2.333, 11.695], [7.987, 8.395, 11.901], [6.201, 0.14, 6.408], [4.479, 6.776, 9.075], [3.06, 7.317, 11.411], [0.339, 1.984, 10.499], [4.22, 1.172, 8.728], [3.258, 1.01, 9.993], [7.399, 4.626, 5.471], [4.439, 8.884, 5.533], [8.222, 4.952, 7.918], [5.248, 6.187, 5.436], [5.82, 1.39, 9.165], [1.017, 6.368, 7.912], [5.783, 4.693, 5.854], [9.318, 7.638, 8.541], [9.403, 2.043, 13.538], [0.955, 3.461, 11.038], [9.059, 7.782, 12.909], [3.327, 1.593, 11.504], [8.239, 10.11, 17.412], [8.778, 4.847, 6.371], [3.065, 0.592, 12.679], [7.301, 9.563, 6.91], [8.658, 9.953, 6.132], [1.031, 4.524, 9.834], [3.535, 5.923, 12.06], [10.303, 7.266, 7.296], [6.63, 8.833, 12.59], [10.142, 0.188, 8.227], [4.367, 7.405, 7.601], [6.23, 2.084, 12.535], [7.586, 9.566, 8.513], [0.325, 8.695, 6.642], [10.347, 1.604, 8.994], [0.586, 2.57, 6.368], [10.689, 4.076, 12.289], [6.732, 8.081, 6.508], [8.822, 9.546, 10.856], [4.171, 7.796, 10.269], [9.422, 9.765, 21.341], [5.923, 7.042, 21.54], [2.424, 8.516, 22.926], [5.887, 5.552, 17.534], [4.165, 2.12, 23.35], [0.67, 0.68, 21.82], [5.916, 4.513, 21.343], [0.67, 5.929, 21.827], [10.592, 2.114, 15.716], [5.925, 8.515, 22.93], [4.253, 5.716, 19.652], [10.656, 10.169, 17.26], [7.671, 0.678, 21.827], [9.354, 5.308, 17.763], [7.669, 2.118, 23.355], [9.432, 2.155, 18.126], [0.673, 9.811, 23.293], [2.421, 7.042, 21.538], [7.865, 8.424, 19.41], [9.439, 4.026, 19.263], [2.42, 1.792, 21.534], [4.184, 3.139, 19.435], [9.417, 3.265, 22.931], [2.463, 4.285, 19.309], [2.567, 0.494, 17.764], [0.869, 5.349, 15.555], [5.96, 9.483, 19.213], [1.278, 8.114, 14.995], [2.417, 3.264, 22.927], [7.676, 9.812, 23.303], [5.888, 2.912, 17.417], [7.57, 5.606, 19.716], [4.172, 7.372, 23.35], [4.068, 8.424, 19.396], [7.558, 3.118, 19.335], [5.94, 4.328, 19.185], [0.861, 1.67, 17.68], [7.475, 1.607, 17.897], [0.669, 2.117, 23.351], [4.171, 5.929, 21.825], [9.422, 7.042, 21.539], [2.313, 9.532, 19.171], [4.211, 1.66, 18.076], [9.42, 1.795, 21.538], [2.824, 4.646, 15.873], [5.879, 8.133, 17.679], [4.175, 9.814, 23.301], [0.674, 7.369, 23.354], [0.875, 3.094, 19.17], [9.433, 9.731, 19.271], [5.928, 9.762, 21.345], [5.921, 1.791, 21.541], [2.63, 3.011, 17.212], [9.424, 8.516, 22.928], [7.67, 5.927, 21.828], [0.709, 5.55, 19.701], [11.004, 8.388, 19.214], [4.17, 0.678, 21.824], [7.66, 4.56, 23.304], [2.427, 9.763, 21.34], [5.761, 0.395, 17.77], [5.917, 3.266, 22.929], [7.641, 0.463, 19.696], [2.551, 5.567, 17.775], [4.268, 6.966, 17.957], [9.411, 4.514, 21.346], [7.674, 7.368, 23.355], [2.417, 4.513, 21.344], [10.598, 3.743, 14.259], [0.662, 4.56, 23.3], [4.166, 4.563, 23.301], [2.498, 8.24, 17.402], [2.454, 2.992, 11.514], [0.629, 6.684, 17.799], [9.069, 1.014, 11.825], [6.374, 3.543, 13.219], [3.62, 9.338, 15.138], [4.049, 4.162, 12.964], [9.979, 6.878, 14.531], [4.639, 4.37, 15.074], [0.688, 0.456, 19.657], [7.675, 6.866, 17.937], [4.773, 9.64, 13.334], [7.921, 2.003, 15.818], [2.194, 3.69, 14.21], [7.315, 1.754, 11.334], [9.295, 10.301, 14.98], [6.778, 3.938, 15.336], [4.171, 0.439, 19.721], [1.946, 9.529, 13.553]]}, "run_times": ["melt and quench of 2 cells with the learned potential PET-MAD, 64 runs (162 atoms): 1,920 to 5,790 s each on 4 vCPUs (AMD EPYC, Intel Xeon).", "r²SCAN relaxation, 128 runs (162 atoms): 92 to 1,271 s each on 16 vCPUs (AMD EPYC, Intel Xeon).", "HSE06 single point, 4 runs (162 atoms): 438 to 804 s each on 16 vCPUs (AMD EPYC, Intel Xeon)."]}